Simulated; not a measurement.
{"formula": "RbCuC2", "space_group": "P4_2/mmc", "property": "spin–orbit splittings at the band edges", "method": {"name": "r²SCAN with spin–orbit coupling", "program": "dft", "known_error": "In our tests on 11 semiconductors with no atom heavier than tellurium, r²SCAN's split-off energies were typically 5% under the measured ones (in Carrier and Wei, arXiv:cond-mat/0403409), while its gaps are usually too narrow, and its spin splittings have had only one test against measurement (Sakano et al., arXiv:1205.3005)."}, "notes": ["The bands, and so the gap, were made self-consistent with spin–orbit coupling, with no atom moved.", "The crystal has an inversion, which with time reversal keeps every level twofold, so no band's spins are split.", "The remaining notes are on the crystal's structure and ground state.", "In an intermetallic compound, boride, carbide or silicide of a transition metal, the gap in r²SCAN can be too wide as well as too narrow."], "structure": {"cell": {"a": 4.892, "c": 8.334}, "sites": [["Rb", "2e", 0, 0, 0.25], ["Cu", "2b", 0.5, 0.5, 0], ["C", "4k", 0.1274, 0.5, 0.5]], "relaxed_in": "r²SCAN", "starting_structure": "a measured one from the Crystallography Open Database"}, "values": {"r²SCAN_gap_without_the_coupling_eV": 2.02, "r²SCAN_gap_with_the_coupling_eV": 1.98, "valence_top_at": "M", "conduction_bottom_at": "M", "valence_spin_splitting_meV": 0, "valence_spin_splitting_coefficient_α_eV_Å": 0, "conduction_spin_splitting_meV": 0, "conduction_spin_splitting_coefficient_α_eV_Å": 0}, "ground_state": {"method": "r²SCAN", "program": "dft", "energy_above_hull_meV_per_atom": 264, "magnetic_order": "none"}, "notes_on_the_results": {"notes": ["Without the coupling, the valence edge at M has three levels within 13 meV. With it, the second pair of levels there lies 13 meV lower than the first, and the third 61 meV lower. The closest fit to one threefold level has a split-off energy of 53 meV. That doesn't count as a value, since without the coupling another level lies only 194 meV beyond them, and may be among those pairs.", "Without the coupling, the conduction edge at M has three levels within 174 meV. With it, the second pair of levels there lies 166 meV higher than the first, and the third 186 meV higher. The closest fit to one threefold level has a split-off energy of 32 meV. That doesn't count as a value, since unrelated levels can fit so small an energy by chance."]}, "run_times": {"this_property": ["r²SCAN+SOC single point with band energies (8 atoms, 75 k-points, with a search for the band edges over many further k-points): 7 s on 16 vCPUs (AMD EPYC)."]}}